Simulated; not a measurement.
{"formula": "Bi6MgNb3O18", "space_group": "P1", "property": "surface energy and band edges", "of": {"face": "(0 0 1)", "terminations": ["2 O, with 2 Bi at 0.25 Å beneath it as cut", "O, with O at 0.08 Å and Nb2O at 0.68 Å beneath it as cut"]}, "method": {"name": "r²SCAN on a slab, with HSE06 for the band edges that are marked so", "program": "dft", "known_error": "Magnets with a gap are untested, and on ten faces of other crystals ionisation energies were on average 0.8 eV too low in r²SCAN and 0.4 eV off in HSE06, and up to 1.7 and 1.1 too low."}, "notes": ["The slab was started in the crystal's magnetic order, and no other was tried at the face.", "The band edges given are the crystal's own.", "The surface stress is rough: in our test on one face of a metal, it went from 0.8 to 1.9 N/m with the mesh and the thickness.", "The slab's two sides differ, so its energy and stress are their means, and any pair of numbers is in the order of the terminations.", "The slab's atoms weren't shaken in DFT, so any distortion that orders the orbitals at the face may have been missed. In our tests with a U on six faces whose ions have a choice of orbitals, shaking lowered two surface energies, by 12 and 23%.", "The slab is bare and stoichiometric. A learned potential (PET-OMat) chose its cut and starting positions, from which r²SCAN relaxed it, with its middle held. A reconstruction may have been missed.", "The remaining notes are on the crystal's structure and ground state.", "r²SCAN can choose the wrong magnetic order, or give one to a crystal that really has none."], "caution": "Some of these results are doubtful; see the notes after them.", "structure": {"cell": {"a": 5.419, "b": 5.507, "c": 13.266, "alpha": 90.53, "beta": 101.63, "gamma": 89.78}, "sites": [["Bi", "1a", 0, 0, 0], ["Bi", "1a", 0.0309, 0.5197, 0.196], ["Bi", "1a", 0.2471, 0.5107, 0.623], ["Bi", "1a", 0.4319, 0.4578, 0.9973], ["Bi", "1a", 0.5773, 0.9964, 0.1995], ["Bi", "1a", 0.7494, 0.0205, 0.6192], ["Mg", "1a", 0.332, 0.072, 0.7781], ["Nb", "1a", 0.1611, 0.0618, 0.434], ["Nb", "1a", 0.6564, 0.5651, 0.4313], ["Nb", "1a", 0.8243, 0.5766, 0.7821], ["O", "1a", 0.0106, 0.3143, 0.7251], ["O", "1a", 0.0915, 0.7856, 0.7218], ["O", "1a", 0.2338, 0.2763, 0.103], ["O", "1a", 0.2595, 0.7697, 0.1037], ["O", "1a", 0.3262, 0.0966, 0.9266], ["O", "1a", 0.3262, 0.1236, 0.6029], ["O", "1a", 0.3715, 0.3675, 0.4244], ["O", "1a", 0.4616, 0.8784, 0.4325], ["O", "1a", 0.5168, 0.4064, 0.7727], ["O", "1a", 0.6661, 0.8966, 0.7709], ["O", "1a", 0.6373, 0.6094, 0.6006], ["O", "1a", 0.6685, 0.5882, 0.2958], ["O", "1a", 0.7396, 0.2764, 0.1077], ["O", "1a", 0.7705, 0.7749, 0.1086], ["O", "1a", 0.9125, 0.3148, 0.479], ["O", "1a", 0.977, 0.8007, 0.4851], ["O", "1a", 0.968, 0.5688, 0.9189], ["O", "1a", 1.0097, 0.055, 0.2988]], "relaxed_in": "r²SCAN", "starting_structure": "a guess, made by putting other elements into another crystal's structure, and relaxing or resizing it with learned potentials", "slab": {"atoms": 56, "thickness_A": 26.0, "surface_cell": {"a": 5.42, "b": 5.51, "gamma": 89.8}}}, "values": {"mean_surface_energy_J_per_m2": 0.64, "ionisation_energy_eV": [5.41, 6.75], "electron_affinity_eV": [5.13, 6.47], "ionisation_energy_hse06_eV": [5.7, 7.14], "electron_affinity_hse06_eV": [4.85, 6.28], "work_function_eV": [5.27, 6.62], "mean_tensile_surface_stress_averaged_over_directions_N_per_m": 1.6, "outer_atoms_move_out_from_slab_middle_A": [{"O": -0.15}, {"O": -0.22}]}, "ground_state": {"method": "r²SCAN", "program": "dft", "energy_above_hull_meV_per_atom": 24, "magnetic_order": "ferromagnetic", "kind_of_order_is_decided_in_this_method": false}, "notes_on_the_results": {"notes": ["The slab has no gap. That may be because its faces have states of their own or charge passes between them, but also because its d or f electrons have filled other orbitals than in the crystal, so all its values are doubtful.", "HSE06 was run on a mesh that is coarse for a slab with no gap, so its band edges are less sure.", "The cut breaks 10.1 Bi–O (2.59 to 2.64 Å) and 6.7 Nb–O (2.26 to 2.28 Å) bonds per nm², besides 10.1 Bi–O (2.76 to 2.95 Å) contacts, for the two new faces together.", "The values leave out spin–orbit coupling, which takes the crystal's gap from 0.28 to 0.36 eV, and can move both band edges.", "Another cut of this face, which the learned potential puts about as low or lower, wasn't calculated to the end or failed a check.", "The remaining notes are on the crystal's structure and ground state.", "The magnetic order is undecided, since the lowest states are too close to rank with confidence.", "In r²SCAN, a gap as narrow as this crystal's is often half the real one, or less."]}, "run_times": {"this_property": ["The learned potential PET-OMat, first guess at the structure, which DFT may not use (28 atoms): 7 s on 4 vCPUs (AMD EPYC).", "The learned potential PET-OMat, screening and relaxations of candidate slabs, 5 runs: from 2.0 min (at most 96 atoms, 1 face) to 6.6 min (at most 200 atoms, 5 faces) on 16 vCPUs (AMD EPYC), summing to 19 min.", "r²SCAN single point, 33 runs (spin-polarised): from 35 s (28 atoms, 16 k-points, cell with vacuum) to 23 min (112 atoms, 32 k-points, cell with vacuum) on 16 vCPUs, summing to 4.4 h.", "r²SCAN single point, 3 runs (168 atoms, 32 k-points, spin-polarised, cell with vacuum): 24 to 39 min each on 32 vCPUs (Intel Xeon), summing to 94 min.", "r²SCAN relaxation in a fixed cell, 12 runs (spin-polarised, cell with vacuum): from 82 s (28 atoms, 20 k-points, 7 steps) to 41 min (112 atoms, 15 k-points, 17 steps) on 16 vCPUs, summing to 2.2 h.", "r²SCAN relaxation in a fixed cell (168 atoms, 15 k-points, spin-polarised, cell with vacuum, 19 steps): 45 min on 32 vCPUs (Intel Xeon).", "HSE06 single point with band energies (28 atoms, 24 k-points, bands at 4 k-points, spin-polarised): 2.6 min on 16 vCPUs (Intel Xeon).", "PBEsol+U single point (28 atoms, 9 k-points, spin-polarised): 26 s on 4 vCPUs (AMD EPYC).", "HSE06 single point, 4 runs (spin-polarised): from 93 s (28 atoms, 24 k-points) to 20 min (56 atoms, 8 k-points, cell with vacuum) on 16 vCPUs, summing to 41 min.", "HSE06 single point (112 atoms, 6 k-points, spin-polarised, cell with vacuum): 31 min on 32 vCPUs (Intel Xeon).", "r²SCAN single point with band energies, 3 runs (spin-polarised): from 10 s (28 atoms, 24 k-points, bands at 1 k-point) to 21 min (84 atoms, 50 k-points, bands at 22 k-points, cell with vacuum) on 16 vCPUs, summing to 22 min.", "r²SCAN single point with band energies (168 atoms, 32 k-points, bands at 17 k-points, spin-polarised, cell with vacuum): 25 min on 32 vCPUs (Intel Xeon).", "Together these used 233 vCPU-hours.", "These runs were for 8 cuts of its faces together."]}}